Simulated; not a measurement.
{"formula": "SrCaCdBiAs", "space_group": "Cmc2_1", "property": "relaxed structure and formation energy", "method": {"name": "r²SCAN+rVV10", "program": "dft"}, "notes": ["A learned potential took the relaxation's first steps, and DFT finished it. No distortion of lower symmetry was looked for, except any that an order of spins or orbitals brings, so the crystal may be unstable against one.", "The values with spin–orbit coupling rest on a further run, with no atom moved. All the others leave it out.", "The hull is built from a list of measured and predicted phases of these elements, in the same method. Most of those were relaxed by a learned potential and then loosely by DFT, which in a few left the potential's cell as it was.", "Without spin–orbit coupling, which lowers free atoms of Tl, Pb, Bi and Po, the cohesive energy is too high.", "Our list of phases has no other structure of this formula, so none was compared.", "Its two gaps alone don't show whether spin–orbit coupling has inverted the bands.", "Without spin–orbit coupling, the gap in r²SCAN+rVV10 of a compound of Pb, Bi or Po can be far wider than the real one, as it is in PbTe and Bi₂Te₃.", "With spin–orbit coupling a gap in r²SCAN+rVV10 is usually too narrow, unless the bands are inverted, so it needn't be nearer the real one than the gap without."], "caution": "Some of these results are doubtful; see the notes after them.", "values": {"formation_energy_eV_per_atom": -1.013, "energy_above_hull_meV_per_atom": 0, "cohesive_energy_eV_per_atom": 3.23, "band_gap_eV": 0.61, "gap_is_direct": true, "least_direct_gap_eV": 0.61, "density_g_per_cm3": 5.95, "volume_Å3_per_atom": 29.25, "magnetic_order": "none", "formation_energy_with_spin_orbit_eV_per_atom": -1.003, "band_gap_with_spin_orbit_eV": 0.3, "least_direct_gap_with_spin_orbit_eV": 0.3, "dimensions_of_bonding": 3, "is_polar": true, "nearest_neighbours_Å": {"Cd–As": 2.77, "Cd–Bi": 2.87, "Ca–As": 3.08, "Sr–As": 3.27}, "neighbours": {"Sr": "2 As at 3.27 Å and 4 Bi (2 at 3.37, 1 at 3.54 and 1 at 3.61 Å)", "Ca": "4 As (2 at 3.08 and 2 at 3.11 Å), 1 Bi at 3.18 Å and 4 Cd (2 at 3.26 and 2 at 3.56 Å)", "Cd": "2 As at 2.77 and 2.84 Å, 2 Bi at 2.87 Å and 4 Ca (2 at 3.26 and 2 at 3.56 Å)", "Bi": "2 Cd at 2.87 Å (104° apart), 1 Ca at 3.18 Å and 4 Sr (2 at 3.37, 1 at 3.54 and 1 at 3.61 Å)", "As": "2 Cd at 2.77 and 2.84 Å, 4 Ca (2 at 3.08 and 2 at 3.11 Å) and 2 Sr at 3.27 Å"}, "shortest_distances_of_other_pairs_Å": {"Ca–Ca": 3.64, "Sr–Ca": 3.68, "Sr–Cd": 3.84}, "lowest_mixture_of_other_formulas": [{"formula": "SrCaCdAs2", "space_group": "Cmc2_1", "share_of_atoms": 0.5, "formation_energy_eV_per_atom": -1.166, "structure_is_from": "OQMD"}, {"formula": "Ca2CdBi2", "space_group": "Pnma", "share_of_atoms": 0.25, "formation_energy_eV_per_atom": -0.812, "structure_is_by_analogy": true}, {"formula": "Sr2CdBi2", "space_group": "Cmc2_1", "share_of_atoms": 0.25, "formation_energy_eV_per_atom": -0.887, "structure_is_by_analogy": true}], "energy_above_that_mixture_meV_per_atom": -5}, "structure": {"cell": {"a": 4.53, "b": 18.094, "c": 7.138}, "sites": [["Sr", "4a", 0, 0.1868, 0], ["Ca", "4a", 0, 0.0203, 0.2969], ["Cd", "4a", 0, 0.4073, 0.1361], ["Bi", "4a", 0, 0.1754, 0.5054], ["As", "4a", 0, 0.4433, 0.5135]], "relaxed_in": "r²SCAN+rVV10", "before_relaxation": {"source": "a calculated one from the Open Quantum Materials Database", "space_group": "Cmc2_1", "cell": {"a": 4.567, "b": 18.022, "c": 7.221}, "sites": [["Sr", "4a", 0, 0.1863, 0], ["Ca", "4a", 0, 0.0196, 0.3014], ["Cd", "4a", 0, 0.4071, 0.1397], ["Bi", "4a", 0, 0.1762, 0.5056], ["As", "4a", 0, 0.4424, 0.5181]]}}, "notes_on_the_results": {"notes": ["With a gap as narrow as this crystal's, r²SCAN+rVV10 can put the wrong valley lowest, as it does in Ge.", "Through its 4 As, Ca shares edges with 4 Ca, and corners with 4 Ca (Ca–As–Ca 140°). That count leaves out Sr, Cd and Bi.", "The formation energy is relative to fcc Sr (ferromagnetic in r²SCAN+rVV10, unlike the real metal; the moments lower that metal by about 8 meV per Sr atom), fcc Ca, hcp Cd, rhombohedral Bi and grey As.", "No moments survive from a start with parallel spins.", "The band gap is direct, at Γ."], "on_the_method": {"known_error": "On compounds with a large volume per atom in our tests, it missed measured formation enthalpies by 0.06 eV per atom and volumes by 1.7% on average. Its competing phases and elements may have used any of our builds. Put on one zero, their energies agreed within 0.13 meV per atom in nine of ten, but about one magnetic run in fifty ended in another state."}}, "run_times": {"relaxation_and_ground_state": ["The learned potential PET-MAD, first guess at the structure, which DFT may not use (10 atoms): 17 s on 4 vCPUs (AMD EPYC).", "r²SCAN+rVV10 single point, 4 runs (10 atoms): from 19 s (48 k-points) to 63 s (120 k-points) on 4 vCPUs (Intel Xeon), summing to 2.7 min.", "r²SCAN+rVV10 relaxation (10 atoms, 60 k-points, 5 steps): 16 s on 16 vCPUs (Intel Xeon).", "r²SCAN+rVV10 single point with band energies (10 atoms, 120 k-points, bands at 102 k-points): 19 s on 16 vCPUs (Intel Xeon).", "r²SCAN+rVV10 single point with band energies (10 atoms, 120 k-points, bands at 8 k-points): 35 s on 4 vCPUs (Intel Xeon).", "r²SCAN+rVV10+SOC single point with band energies, 2 runs (10 atoms, 48 k-points): 24 s (bands at 10 k-points) and 30 s (with a search for the band edges over many further k-points) on 16 vCPUs (Intel Xeon).", "Together these used 38 vCPU-minutes."]}}